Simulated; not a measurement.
{"formula": "CoPt5", "space_group": "P4/mmm", "property": "electric field gradients and quadrupole couplings", "method": {"name": "r²SCAN", "program": "dft", "known_error": "In our tests on 74 crystals, none a known magnet or with a U, 83 quadrupole couplings lay typically 10% from the measured ones, but small ones can be far off, and in four salts with nearly degenerate d orbitals Fe's Mössbauer splittings were mostly 1.6 to 3 times too large."}, "notes": ["Spin–orbit coupling is left out, which can move the gradients at and beside Pt. In our tests it moved some heavy elements' by next to nothing, and Bi's in Bi₂Se₃ by over half.", "The gradients are those of the magnetic state, whose order, uneven filling of the orbitals or slight distortion can give a site a gradient or an asymmetry that the structure's symmetry forbids.", "The remaining notes are on the crystal's structure and ground state.", "r²SCAN puts the magnetic metals Cr, Fe and Co too low in energy beside many of their compounds, so one that has been made can seem unstable, most of all where that element is among its competing phases.", "r²SCAN can give a metal moments that are too large, or that the real one lacks, and can choose the wrong order."], "caution": "Some of these results are doubtful; see the notes after them.", "structure": {"cell": {"a": 2.737, "c": 11.753}, "sites": [["Co", "1a", 0, 0, 0], ["Pt", "1d", 0.5, 0.5, 0.5], ["Pt", "2g", 0, 0, 0.3277], ["Pt", "2h", 0.5, 0.5, 0.1516]], "relaxed_in": "r²SCAN", "starting_structure": "a calculated one from the Alexandria database"}, "values": {"sites": null}, "ground_state": {"method": "r²SCAN", "program": "dft", "energy_above_hull_meV_per_atom": 34, "magnetic_order": "ferromagnetic"}, "notes_on_the_results": {"notes": ["The gradients are for atoms at rest. Vzz is the tensor's principal value of largest size, in 10²¹ V/m², and η its asymmetry. A site's number counts its element's sites in the structure's order. None is given as a value, since a gradient at Pt didn't settle.", "The gradient at Pt1 didn't settle, since its Vzz of about +0.37 changes by 0.19 on a coarser mesh of k-points.", "At Pt2, Vzz = +0.50 along c and η = 0. A coarser mesh of k-points changes it by 8%.", "At Pt3, Vzz = +3.89 along c and η = 0.", "By Löwdin's projections, Pt2's d orbitals hold 8.97 electrons, and dxy + dx²−y² − (dxz + dyz)/2 − dz² is −0.04, with z along the axis of Vzz; Pt3's d orbitals hold 8.99 electrons, and dxy + dx²−y² − (dxz + dyz)/2 − dz² is −0.05, with z along the axis of Vzz. These counts move charge from anions to cations, so they compare only between sites with like neighbours, and to about 0.03 electron. A positive imbalance makes Vzz more positive, but uneven p orbitals, which aren't counted, often outweigh it.", "Vzz at other sites: Co −6.53.", "At another element's site that isn't called unsure, a coarser mesh of k-points may change the gradient by up to a quarter, or by 0.04 × 10²¹ V/m² where it is small."]}, "run_times": {"this_property": ["r²SCAN single point with electric field gradients, 2 runs (6 atoms, spin-polarised, 800 eV cutoff): 65 s (2,166 k-points) and 95 s (4,410 k-points) on 16 vCPUs (AMD EPYC).", "r²SCAN single point (6 atoms, 1,296 k-points, spin-polarised): 82 s on 4 vCPUs (AMD EPYC).", "Together these used 48 vCPU-minutes."]}}